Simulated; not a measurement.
{"material": "amorphous SiO₂/largely crystalline HfO₂ with an oxide layer of 75% Ti and 25% Bi", "family": "dipole layers between amorphous silica and largely crystalline hafnia", "design": {"dopant": "Ti", "codopant": "Bi", "share": 25}, "added_cations_1e14_per_cm2": {"Bi": 1.81, "Ti": 5.44}, "method": "Learned potentials made this structure. NEP89 quenched the two films, and PET-MAD relaxed them, and then, with every mass set to 25 u, melted the middle of the stack at 5000 K, held it at 3200 K for 4.5 ps, cooled it to 1400 K in 9 ps and then to 100 K, and relaxed it. r²SCAN at 500 eV (PAW, Γ point, dipole correction) then relaxed it for up to 12 steps, towards 0.12 eV/Å. Atoms tagged 0 stayed where the potentials put them, and those tagged 2 moved as one body. The undoped stacks' and crystalline oxides' values were calculated beforehand in the DFT code, with the same PAW files. A threshold shift is the vacuum step of a blank, which is the same stack with a layer of HfO₂, less this stack's.", "check_against_measurements": "This method missed its check: for six elements, differences between mean shifts were 0.32 V off, where 0.25 was allowed and predicting no change gives 0.44. That supports a large change's direction, and not its size. The other quantities are unchecked. No measured shift was compared for Bi. Measured with Ti alone, in other stacks: about +0.25 V for 1 nm of its oxide (Maeng et al., Applied Physics Letters 96, 082905, 2010).", "limits": "There is no silicon channel, gate metal or fixed charge, and the layer was put at the interface by hand. The potentials have no explicit long-range electrostatics. PET-MAD's energies favour large dipoles more than r²SCAN's do, so it probably exaggerates differences between layers. The slab's free faces can set its gap. The melt's height is fixed by an assumed volume for each oxide, which the added thickness mostly repeats.", "note": "This is one small glass. Its step scatters from glass to glass by 0.6 to 1.2 V, depending on the layer, so only the mean of many is a prediction. A state's shares are as the DFT code divides it among the atoms, and another division would give other shares.", "zero_of_the_shifts": "The blank only adds HfO₂ to HfO₂, which should shift nothing, yet its vacuum step lies 0.26 ± 0.05 V from that of the stack with no layer, for an unknown cause. So the zero of these shifts is unsure by about that much, and those from the blank were mostly more negative than the measured ones.", "threshold_shift_of_all_cells_V": {"mean": -0.28, "standard_error": 0.057, "cells": 126, "mean_from_the_stack_with_no_layer": -0.018}, "r2SCAN": {"vacuum_step_hafnia_less_silica_eV": -1.027, "slab_gap_eV": 3.026, "highest_filled_state_shares": {"O": 0.95, "Si": 0.0, "Hf": 0.05, "Ti": 0.0, "Bi": 0.0}, "lowest_empty_state_shares": {"O": 0.19, "Si": 0.01, "Hf": 0.01, "Ti": 0.79, "Bi": 0.0}, "threshold_shift_V": -0.24, "largest_force_left_eV_per_angstrom": 0.069, "dopants": {"Bi": {"effective_coordination_number": 2.86, "oxygen_bond_angstrom": 2.099, "share_of_its_oxygens_on_Si": 0.67, "share_of_its_oxygens_on_Hf": 0.33}, "Ti": {"effective_coordination_number": 4.26, "oxygen_bond_angstrom": 1.873, "share_of_its_oxygens_on_Si": 0.45, "share_of_its_oxygens_on_Hf": 0.36}}, "Si_O_Si_bridges": 41, "oxygens_on_one_Si": 14, "O_O_bonds": 0}, "structure_from_the_learned_potentials": {"cell_angstrom": [10.5, 10.5, 29.0], "elements": "O O Si O O O O O O Si Si O Si Si Si O O O Si O O O Si O O O Si Si O O Si O O O Si O Si O O Si O O O O O Si O Si O Si Si O O Si Si Si O O O O O Si O O O O Si Si O O O O Hf O O Hf Hf O O Hf O O O Hf O O O O O O O O O Hf O O O Hf Hf O O Hf O Hf O O Hf O Hf O Hf O O O Hf O Hf Hf O O O O O Hf Hf O Hf Hf Hf Hf O O O O O O Hf O O O O Hf O O O O Ti O O Bi O O Ti O O Ti O O Bi Ti Ti O O O O O Ti", "tags": "01111011100000101111101111100001011011100010001001100011011011101101010121122121111122211211222211222111122221212111122222112112111111221122222211111111111111111111111", "positions_angstrom": [[4.499, 5.243, 7.986], [1.891, 2.791, 9.758], [7.486, 3.894, 12.082], [0.974, 0.935, 15.825], [6.447, 7.239, 12.365], [5.368, 9.921, 7.816], [6.813, 0.819, 16.029], [2.369, 9.658, 12.178], [8.117, 4.739, 10.869], [0.792, 3.009, 8.636], [7.914, 2.068, 6.362], [8.447, 5.785, 8.495], [2.76, 0.124, 5.622], [0.438, 2.083, 5.852], [9.264, 4.968, 9.724], [2.792, 8.955, 5.208], [1.181, 8.238, 10.292], [10.496, 5.873, 10.328], [3.386, 6.945, 12.723], [7.887, 10.281, 11.627], [1.375, 0.398, 10.253], [0.823, 3.657, 5.467], [5.571, 7.566, 11.037], [6.217, 0.949, 9.826], [10.211, 6.987, 15.372], [9.426, 0.653, 13.56], [1.721, 1.787, 11.006], [3.788, 9.513, 8.009], [1.086, 4.467, 7.918], [6.609, 2.054, 5.357], [2.963, 7.455, 6.039], [5.399, 6.354, 10.003], [4.731, 3.863, 5.732], [6.002, 3.238, 11.88], [4.096, 5.506, 9.506], [4.02, 1.155, 5.203], [1.398, 6.655, 10.597], [2.316, 3.391, 16.356], [6.183, 8.862, 10.322], [8.201, 5.135, 7.038], [9.337, 1.757, 5.609], [6.716, 5.608, 6.469], [0.418, 2.142, 11.85], [8.079, 3.522, 7.066], [2.84, 0.066, 7.241], [6.01, 0.874, 8.232], [3.984, 4.205, 10.475], [5.057, 2.26, 5.89], [9.622, 5.495, 6.268], [9.896, 2.138, 13.08], [6.378, 10.327, 10.995], [3.342, 8.028, 7.516], [1.396, 0.926, 5.162], [5.08, 5.308, 6.457], [2.138, 9.51, 10.571], [8.951, 7.885, 14.915], [7.493, 1.018, 7.553], [3.077, 1.972, 11.942], [1.903, 6.519, 12.171], [1.676, 6.366, 6.056], [2.625, 6.181, 9.647], [6.973, 9.772, 15.669], [9.848, 3.468, 9.345], [4.261, 6.503, 5.658], [3.442, 9.554, 9.596], [8.482, 2.735, 12.541], [0.707, 5.04, 6.405], [8.426, 9.958, 13.117], [0.707, 1.94, 7.434], [5.703, 8.908, 16.21], [5.08, 1.998, 7.502], [5.277, 0.122, 12.121], [9.122, 4.65, 22.3], [5.608, 10.139, 20.138], [7.354, 10.139, 18.259], [3.871, 2.063, 23.405], [7.371, 2.064, 23.407], [4.06, 7.851, 11.556], [5.62, 6.012, 23.78], [2.016, 9.071, 18.372], [2.078, 10.183, 20.169], [7.35, 4.89, 18.274], [9.292, 4.922, 20.028], [9.032, 8.927, 18.501], [0.367, 8.786, 22.024], [9.124, 3.207, 23.829], [3.87, 8.785, 22.02], [7.269, 2.4, 18.183], [3.995, 3.396, 14.102], [3.875, 6.064, 21.821], [5.466, 3.533, 16.423], [8.502, 9.054, 16.052], [7.365, 8.784, 22.022], [9.115, 9.898, 22.307], [7.369, 6.065, 21.821], [9.116, 0.764, 23.779], [0.403, 2.619, 18.154], [0.392, 6.317, 19.674], [5.618, 9.902, 22.31], [7.375, 3.535, 22.013], [2.12, 3.205, 23.823], [0.363, 1.104, 19.733], [3.886, 2.389, 18.278], [5.592, 3.585, 18.557], [9.118, 3.161, 16.444], [0.371, 6.066, 21.82], [5.623, 4.652, 22.298], [5.62, 0.767, 23.786], [0.368, 7.309, 23.41], [2.175, 8.218, 16.456], [3.869, 7.31, 23.41], [0.229, 7.698, 17.99], [9.115, 8.453, 23.834], [5.587, 4.929, 20.161], [8.946, 3.546, 18.436], [2.188, 7.48, 19.633], [7.381, 6.319, 19.685], [0.369, 2.062, 23.403], [2.119, 6.01, 23.776], [3.873, 3.534, 22.011], [2.119, 0.763, 23.776], [0.367, 0.815, 21.82], [0.309, 10.197, 18.266], [7.311, 1.017, 19.734], [7.366, 7.309, 23.411], [2.102, 4.95, 20.137], [2.23, 3.608, 18.504], [2.119, 9.897, 22.304], [5.661, 8.868, 18.416], [3.922, 6.291, 19.641], [3.892, 4.888, 18.175], [9.084, 10.143, 20.172], [2.098, 2.18, 19.985], [9.17, 7.458, 19.944], [3.877, 0.815, 21.822], [2.119, 8.453, 23.832], [3.865, 0.992, 19.731], [7.398, 7.672, 18.184], [7.366, 0.815, 21.823], [0.371, 3.535, 22.009], [5.616, 8.456, 23.838], [2.123, 4.649, 22.298], [9.119, 6.012, 23.778], [5.622, 3.209, 23.824], [0.769, 5.28, 17.872], [5.613, 2.162, 20.05], [3.896, 7.324, 15.929], [2.646, 5.89, 15.81], [5.081, 5.954, 15.347], [3.651, 0.234, 13.332], [3.822, 10.034, 18.254], [3.602, 7.834, 14.076], [0.572, 2.512, 16.0], [4.221, 7.442, 17.804], [7.085, 9.79, 14.035], [1.043, 6.686, 16.539], [9.083, 2.152, 19.91], [0.041, 2.993, 14.249], [7.27, 2.738, 15.433], [6.301, 6.253, 13.891], [3.872, 4.213, 15.676], [5.593, 7.446, 19.926], [7.203, 4.77, 13.429], [9.248, 8.587, 13.471], [4.327, 5.576, 12.794], [7.63, 6.965, 14.847], [4.291, 3.7, 12.179]]}, "structure_after_r2SCAN": {"cell_angstrom": [10.5, 10.5, 29.0], "elements": "O O Si O O O O O O Si Si O Si Si Si O O O Si O O O Si O O O Si Si O O Si O O O Si O Si O O Si O O O O O Si O Si O Si Si O O Si Si Si O O O O O Si O O O O Si Si O O O O Hf O O Hf Hf O O Hf O O O Hf O O O O O O O O O Hf O O O Hf Hf O O Hf O Hf O O Hf O Hf O Hf O O O Hf O Hf Hf O O O O O Hf Hf O Hf Hf Hf Hf O O O O O O Hf O O O O Hf O O O O Ti O O Bi O O Ti O O Ti O O Bi Ti Ti O O O O O Ti", "tags": "01111011100000101111101111100001011011100010001001100011011011101101010121122121111122211211222211222111122221212111122222112112111111221122222211111111111111111111111", "positions_angstrom": [[4.499, 5.243, 7.986], [1.891, 2.772, 9.753], [7.545, 3.861, 12.08], [1.009, 0.713, 15.714], [6.427, 7.152, 12.417], [5.368, 9.921, 7.816], [6.902, 0.644, 16.153], [2.473, 9.697, 12.218], [8.15, 4.749, 10.885], [0.792, 3.009, 8.636], [7.914, 2.068, 6.362], [8.447, 5.785, 8.495], [2.76, 0.124, 5.622], [0.438, 2.083, 5.852], [9.275, 4.976, 9.724], [2.792, 8.955, 5.208], [1.247, 8.213, 10.388], [10.508, 5.88, 10.315], [3.382, 6.801, 12.773], [7.896, 10.22, 11.681], [1.411, 0.362, 10.271], [0.823, 3.657, 5.467], [5.546, 7.537, 11.109], [6.228, 0.917, 9.833], [10.268, 6.808, 15.374], [9.433, 0.604, 13.585], [1.748, 1.76, 10.996], [3.788, 9.513, 8.009], [1.086, 4.467, 7.918], [6.609, 2.054, 5.357], [2.963, 7.455, 6.039], [5.391, 6.365, 10.023], [4.731, 3.863, 5.732], [6.078, 3.201, 11.82], [4.115, 5.489, 9.514], [4.02, 1.155, 5.203], [1.421, 6.62, 10.631], [2.425, 3.085, 16.37], [6.119, 8.866, 10.43], [8.201, 5.135, 7.038], [9.337, 1.757, 5.609], [6.716, 5.608, 6.469], [0.479, 2.093, 11.888], [8.079, 3.522, 7.066], [2.84, 0.066, 7.241], [6.01, 0.874, 8.232], [4.036, 4.159, 10.446], [5.057, 2.26, 5.89], [9.622, 5.495, 6.268], [9.936, 2.078, 13.097], [6.383, 10.339, 11.053], [3.342, 8.028, 7.516], [1.396, 0.926, 5.162], [5.08, 5.308, 6.457], [2.202, 9.494, 10.626], [9.034, 7.752, 14.926], [7.493, 1.018, 7.553], [3.113, 1.978, 11.914], [1.902, 6.396, 12.203], [1.676, 6.366, 6.056], [2.64, 6.144, 9.671], [7.074, 9.602, 15.763], [9.854, 3.472, 9.347], [4.261, 6.503, 5.658], [3.469, 9.534, 9.603], [8.561, 2.71, 12.512], [0.707, 5.04, 6.405], [8.457, 9.875, 13.162], [0.707, 1.94, 7.434], [5.829, 8.705, 16.291], [5.08, 1.998, 7.502], [5.349, 0.237, 12.216], [9.212, 4.309, 22.349], [5.698, 9.807, 20.18], [7.454, 9.836, 18.307], [3.96, 1.722, 23.455], [7.46, 1.723, 23.457], [4.031, 7.771, 11.641], [5.71, 5.671, 23.83], [2.111, 8.732, 18.454], [2.165, 9.844, 20.226], [7.442, 4.579, 18.32], [9.384, 4.583, 20.077], [9.122, 8.609, 18.562], [0.456, 8.445, 22.073], [9.213, 2.867, 23.879], [3.96, 8.444, 22.07], [7.36, 2.095, 18.29], [4.131, 3.191, 14.09], [3.964, 5.723, 21.871], [5.566, 3.251, 16.454], [8.61, 8.881, 16.101], [7.455, 8.443, 22.072], [9.205, 9.557, 22.356], [7.458, 5.725, 21.871], [9.206, 0.423, 23.829], [0.49, 2.287, 18.153], [0.47, 5.97, 19.727], [5.708, 9.561, 22.36], [7.465, 3.194, 22.063], [2.209, 2.864, 23.873], [0.453, 0.775, 19.775], [3.978, 2.06, 18.319], [5.678, 3.252, 18.611], [9.136, 2.857, 16.48], [0.461, 5.725, 21.87], [5.713, 4.311, 22.348], [5.709, 0.426, 23.836], [0.457, 6.968, 23.46], [2.205, 7.894, 16.53], [3.959, 6.969, 23.459], [0.296, 7.361, 18.059], [9.204, 8.113, 23.884], [5.668, 4.594, 20.205], [9.03, 3.22, 18.487], [2.272, 7.131, 19.692], [7.467, 5.998, 19.729], [0.459, 1.721, 23.453], [2.208, 5.669, 23.826], [3.963, 3.193, 22.061], [2.209, 0.422, 23.826], [0.456, 0.474, 21.87], [0.418, 9.874, 18.302], [7.403, 0.698, 19.796], [7.455, 6.968, 23.46], [2.178, 4.6, 20.17], [2.32, 3.274, 18.532], [2.208, 9.556, 22.354], [5.756, 8.552, 18.451], [4.013, 5.957, 19.686], [3.976, 4.569, 18.205], [9.182, 9.814, 20.221], [2.181, 1.846, 20.012], [9.256, 7.127, 20.004], [3.966, 0.474, 21.872], [2.208, 8.112, 23.882], [3.955, 0.662, 19.779], [7.496, 7.358, 18.233], [7.456, 0.474, 21.873], [0.461, 3.194, 22.059], [5.706, 8.116, 23.888], [2.212, 4.308, 22.348], [9.209, 5.671, 23.828], [5.711, 2.869, 23.874], [0.826, 4.954, 17.889], [5.685, 1.831, 20.111], [3.901, 7.027, 15.98], [2.694, 5.587, 15.871], [5.129, 5.698, 15.373], [3.675, 0.354, 13.386], [3.895, 9.711, 18.307], [3.606, 7.595, 14.168], [0.63, 2.277, 16.015], [4.293, 7.14, 17.84], [7.152, 9.687, 14.122], [1.058, 6.388, 16.582], [9.195, 1.826, 19.962], [0.078, 2.896, 14.301], [7.332, 2.501, 15.403], [6.338, 6.153, 13.943], [3.972, 3.949, 15.701], [5.675, 7.113, 19.957], [7.25, 4.692, 13.45], [9.31, 8.51, 13.501], [4.327, 5.439, 12.803], [7.689, 6.861, 14.864], [4.36, 3.632, 12.139]]}, "run_times": ["melt and quench of 2 cells with the learned potential PET-MAD, 64 runs (167 atoms): 2,158 to 6,281 s each on 4 vCPUs (AMD EPYC, Intel Xeon).", "r²SCAN relaxation, 128 runs (167 atoms): 103 to 1,185 s each on 16 vCPUs (AMD EPYC, Intel Xeon).", "HSE06 single point, 4 runs (167 atoms): 488 to 725 s each on 16 vCPUs (AMD EPYC, Intel Xeon)."]}